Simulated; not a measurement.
{"formula": "BN", "space_group": "P6_3/mmc", "property": "a dopant's or impurity's charge states, levels and formation energy", "of": {"defect": "Sr on B's site"}, "series": ["Guests on B's site in BN (P6_3/mmc)", "Sr on B's site in different crystals"], "results": {"r²SCAN+rVV10": {"method": {"name": "r²SCAN+rVV10 supercell at one k-point, searched from several starting structures in PBEsol, corrected for its size, and set against HSE06's band edges, with the energies of the states that are stable or nearly so from a larger supercell of 200 atoms", "program": "VASP 6.6.1 for the supercells and the alignment of the band edges, and our DFT code for the host's permittivities, gap in HSE06 and competing phases, with our own scripts for the search, the relaxations and the size correction", "known_error": "As it's run here, 23 levels of single acceptors were 0.20 eV from measured ones on average, or 48% of their mean depth, and mostly too deep. It gave no value for 1 more, which may be the harder ones. The tests of the method as it's run here weren't blind: the calculation, and our rules for which values count, were refined after results on those cases had been seen, though nothing was fitted to them. With earlier builds and no larger supercell, a blind test missed our pass mark on 15 acceptors, whose depths were 0.20 eV from measured ones on average (75% of the mean depth), and mostly too large. Formation energies were checked only for 8 interstitial 3d metals in Si, and were 0.43 eV (16%) from measured ones on average, and mostly too low.", "formation_energies": "They are VASP's, all shifted by under 0.01 eV, which is our DFT code's difference from it on single points at a charge of −1, each with its own elements. That is because VASP's PAW files here are lighter."}, "values": {"host_band_gap_in_HSE06_eV": 5.51, "stable_charges": [1, 0, -1], "transition_levels": [{"charges": "+1/0", "above_valence_band_eV": 1.55, "below_conduction_band_eV": 3.96}, {"charges": "0/-1", "above_valence_band_eV": 2.43, "below_conduction_band_eV": 3.09}], "formation_energy_with_fermi_level_at_valence_band_top_eV": {"+1": 4.36, "0": 5.91, "-1": 8.34, "-2": 14.25}, "formation_energy_with_fermi_level_in_mid_gap_eV": 5.58, "growth_for_these_energies": {"favours_the_defect": "most", "chemical_potentials_from_elements_at_0_K_eV": {"Sr": -1.39, "B": -1.77}, "in_equilibrium_with": ["N₂ gas at 1000 K and 1 bar", "solid Sr₃B₂N₄ from OQMD"]}, "unpaired_electrons": {"+1": 2, "0": 1, "-1": 0}, "capture_of_a_carrier": {"charge_before": 0, "captures": "electron", "zero_phonon_line_eV": 3.09, "relaxation_energy_eV": 0.62, "mean_phonon_energy_meV": 106, "huang_rhys_factor": null, "classical_barrier_to_nonradiative_capture_eV": 2.43, "emission_peak_if_radiative_eV": 2.46, "emission_width_at_300_K_eV": 0.62}}, "bader_charges": {"method": "Bader's partition of r²SCAN+rVV10's density in our DFT code, on VASP's structures and spins, in units of e. They are usually much smaller than formal charges.", "by_the_cell's_charge": {"+1": {"guest": 1.55, "atom_that_it_replaces": 2.31, "nearest_neighbours": [{"element": "B", "count": 3, "mean_charge": 2.28, "in_the_perfect_crystal": 2.31}, {"element": "N", "count": 4, "mean_charge": -1.95, "in_the_perfect_crystal": -2.31}]}, "0": {"guest": 1.51, "atom_that_it_replaces": 2.31, "nearest_neighbours": [{"element": "B", "count": 1, "mean_charge": 2.28, "in_the_perfect_crystal": 2.31}, {"element": "N", "count": 4, "mean_charge": -2.1, "in_the_perfect_crystal": -2.31}]}, "−1": {"guest": 1.48, "atom_that_it_replaces": 2.31, "nearest_neighbours": [{"element": "B", "count": 2, "mean_charge": 2.28, "in_the_perfect_crystal": 2.31}, {"element": "N", "count": 4, "mean_charge": -2.25, "in_the_perfect_crystal": -2.31}]}}}, "second_code": {"method": "Our DFT code repeated the stable states in r²SCAN+rVV10 as single points on VASP's structures and spins, with its own PAW files and its own energies of the elements. It then searched each for a lower electronic state, with the spin free and the atoms held. The structures, the band edges, any change in a larger supercell and any hydrogen-like estimate are taken from the first calculation, so those aren't checked.", "levels_above_valence_band": {"(+1/0)": {"VASP_eV": 1.55, "dft_eV": 1.54, "difference_as_percent_of_the_gap": -0.2}, "(0/−1)": {"VASP_eV": 2.43, "dft_eV": 2.42, "difference_as_percent_of_the_gap": -0.1}}, "formation_energy_from_the_elements_in_mid_gap": {"VASP_eV": 5.96, "dft_eV": 5.96, "difference_as_percent": -0.1}, "search_by_charge": {"+1": "It found no state more than 0.05 eV lower.", "0": "It found no state more than 0.05 eV lower.", "−1": "It found no state more than 0.05 eV lower."}}, "g0w0": {"method": "Our DFT code ran G₀W₀ from r²SCAN, without spin–orbit coupling, on the host's own cell, with a k-mesh of 6×6×2, and on the defect's closed shells, with the supercell's 96 sites and one k-point. A closed shell's quasiparticle gives the level with the atoms held, and our own code corrects that for the cell's size, taking its charge as a point. VASP's energy of the relaxation that follows is added where an electron leaves, and subtracted where one arrives. A level that takes several electrons at once is the mean of its steps. These levels weren't converged in the cell's size or checked against measurements, and a d or f level can depend strongly on the functional from which G₀W₀ starts.", "host's_gap_eV": 6.34, "levels": {"(0/−1)": {"r²SCAN+rVV10's_level_as_percent_of_HSE06's_gap": 44, "G₀W₀'s_level_above_its_valence_band_eV": 2.72, "as_percent_of_its_gap": 43, "steps": [{"from_charge": -1, "to_charge": 0, "G₀W₀'s_level_with_the_atoms_held_eV": 2.03, "r²SCAN+rVV10's_relaxation_energy_eV": 0.64, "change_in_a_larger_supercell_eV": 0.05}]}}}}, "HSE06": {"method": {"name": "HSE06 supercell at one k-point, with the atoms relaxed from where r²SCAN+rVV10 left them after a search in PBEsol, and corrected for its size, with r²SCAN+rVV10's changes of energy in a larger supercell of 200 atoms", "program": "Our DFT code, after the semilocal runs in VASP 6.6.1, with our own scripts for the search, the relaxations and the size correction", "known_error": "As it's run here, 22 levels of single acceptors were 0.12 eV from measured ones on average, or 29% of their mean depth. It gave no value for 2 more, which may be the harder ones. The tests of the method as it's run here weren't blind: the calculation, and our rules for which values count, were refined after results on those cases had been seen, though nothing was fitted to them."}, "values": {"host_band_gap_eV": 5.51, "stable_charges": [1, 0, -1], "transition_levels": [{"charges": "+1/0", "above_valence_band_eV": 1.4, "below_conduction_band_eV": 4.12}, {"charges": "0/-1", "above_valence_band_eV": 2.18, "below_conduction_band_eV": 3.34}], "capture_of_a_carrier": {"charge_before": 0, "captures": "electron", "zero_phonon_line_eV": 3.34, "relaxation_energy_eV": 0.81, "mean_phonon_energy_meV": 111, "huang_rhys_factor": null, "classical_barrier_to_nonradiative_capture_eV": 1.97, "emission_peak_if_radiative_eV": 2.53, "emission_width_at_300_K_eV": 0.72}}}, "DD-RSH-CAM": {"method": {"name": "DD-RSH-CAM supercell at one k-point, with the atoms relaxed from where r²SCAN+rVV10 left them after a search in PBEsol, and corrected for its size, with r²SCAN+rVV10's changes of energy in a larger supercell of 200 atoms", "program": "Our DFT code, after the semilocal runs in VASP 6.6.1, with our own scripts for the search, the relaxations and the size correction", "known_error": "As it's run here, 20 levels of single acceptors were 0.53 eV from measured ones on average, or 122% of their mean depth, and mostly too deep. We count that as a miss. It gave no value for 4 more, which may be the harder ones. The tests of the method as it's run here weren't blind: the calculation, and our rules for which values count, were refined after results on those cases had been seen, though nothing was fitted to them."}, "values": {"host_band_gap_eV": 6.73, "stable_charges": [1, 0, -1], "transition_levels": [{"charges": "+1/0", "above_valence_band_eV": 2.0, "below_conduction_band_eV": 4.73}, {"charges": "0/-1", "above_valence_band_eV": 2.96, "below_conduction_band_eV": 3.77}], "capture_of_a_carrier": {"charge_before": 0, "captures": "electron", "zero_phonon_line_eV": 3.77, "relaxation_energy_eV": 0.85, "mean_phonon_energy_meV": 127, "huang_rhys_factor": null, "classical_barrier_to_nonradiative_capture_eV": 2.52, "emission_peak_if_radiative_eV": 2.92, "emission_width_at_300_K_eV": 0.78}}}}, "agreement": "The functionals r²SCAN+rVV10, HSE06 and DD-RSH-CAM agree that this defect can turn positive (a donor level) or negative (an acceptor level), and that it is stable at a charge of +1, 0 and −1. A level counts here however deep it is, and needn't dope the crystal. Of the levels that can be compared, (+1/0) differs most: r²SCAN+rVV10, HSE06 and DD-RSH-CAM put it 28%, 25% and 30% of the way up their gaps, and differ by 5% of the gap. These results aren't independent: the hybrids start from r²SCAN+rVV10's structures and spins, or from each other's, and try no other charge, and r²SCAN+rVV10 takes HSE06's band edges.", "formation_energy_from_the_elements_in_mid_gap": {"about": "The guest comes from its element at 0 K, and any atom that it replaces returns to its own, so no compound limits their chemical potentials. The Fermi level is in the middle of HSE06's gap, and each method has its own lowest charge there. The elements have r²SCAN's structures and magnetic orders in each method, but for weak moments and moves worth under 0.05 eV, and any change that r²SCAN found in a larger supercell is added in each. Unless it's noted otherwise, the r²SCAN and rev-vdW-DF2 values are VASP's, shifted by our DFT code's difference from it on single points in r²SCAN. The HSE06 value comes from the same code and supercells as its levels, with no dispersion forces. The rev-vdW-DF2 value comes from single points in VASP on r²SCAN's structures and spins, at each charge within 0.5 eV of the lowest in r²SCAN. HSE06's and rev-vdW-DF2's formation energies haven't been checked against measurements.", "r²SCAN+rVV10": {"program": "VASP, shifted towards our DFT code", "charge": -1, "energy_eV": 5.96}, "HSE06": {"program": "our DFT code", "charge": -1, "energy_eV": 6.54, "by_charge_with_fermi_level_at_valence_band_top_eV": {"+1": 5.72, "0": 7.12, "−1": 9.3}}, "rev-vdW-DF2": {"program": "VASP, shifted towards our DFT code", "charge": -1, "energy_eV": 5.69}, "agreement": {"on_the_sign": "they agree", "spread_eV": 0.85, "spread_as_percent_of_the_mean_size": 14}}, "explaining_quantities": {"about": "These are for the first supercell, and the charges that came out stable, except those whose energy is only an estimate. Each functional relaxes from the last one's structure, and stops once it's predicted to gain under 8 meV more (16 in r²SCAN, after its first step), so distances may be a few hundredths of an Å off its own minimum, or still the last one's. One k-point can split bonds that should be equal, by as much as 6% for a soft centre in a narrow gap, and so a splitting of that size doesn't show a real distortion. A guest's move off its site may be false too. Orbitals are Kohn–Sham ones at the supercell's one k-point, which misses the band edges, and count from that functional's own valence-band top with no correction for the cell's charge, so they aren't transition levels. The nearest atoms needn't all be bonded.", "host_band_edges_on_r²SCAN+rVV10's_structure_with_the_mean_potentials_aligned": {"r²SCAN+rVV10": {"valence_band_top_eV": 0.0, "conduction_band_bottom_eV": 4.76}, "HSE06": {"valence_band_top_eV": -0.55, "conduction_band_bottom_eV": 4.96}}, "host_static_permittivity_in_r²SCAN_principal_values": [3.2, 6.3, 6.3], "r²SCAN+rVV10": {"moments_and_shares": "within VASP's atomic spheres", "nearest_atoms_of_the_replaced_atom_Å": {"N": [1.44, 1.44, 1.44]}, "by_charge": {"+1": {"nearest_atoms_Å": {"N": [2.42, 2.42, 2.42, 2.52], "B": [2.75, 2.8, 2.84, 2.96, 3.0]}, "guest_off_its_site_Å": 1.39, "largest_move_of_a_host_atom_Å": 0.64, "the_cell's_moment_μB": 2, "moment_on_the_guest_μB": 0.01, "highest_filled_orbital": {"eV": -0.02, "percent_on_the_guest": 1}, "lowest_empty_orbital": {"eV": 1.26, "percent_on_the_guest": 4}}, "0": {"nearest_atoms_Å": {"N": [2.32, 2.34, 2.39, 2.59], "B": [2.83, 2.86, 2.87]}, "guest_off_its_site_Å": 1.24, "largest_move_of_a_host_atom_Å": 0.56, "the_cell's_moment_μB": 1, "moment_on_the_guest_μB": 0.01, "highest_filled_orbital": {"eV": 1.27, "percent_on_the_guest": 5}, "lowest_empty_orbital": {"eV": 1.57, "percent_on_the_guest": 5}}, "-1": {"nearest_atoms_Å": {"N": [2.27, 2.28, 2.52, 2.65], "B": [2.67, 2.75, 2.79, 2.82]}, "guest_off_its_site_Å": 1.23, "largest_move_of_a_host_atom_Å": 1.19, "the_cell's_moment_μB": 0, "highest_filled_orbital": {"eV": 1.4, "percent_on_the_guest": 8}, "lowest_empty_orbital": {"eV": 4.75, "percent_on_the_guest": 13}}}}, "HSE06": {"moments_and_shares": "Hirshfeld's and Voronoi's, in our DFT code", "nearest_atoms_of_the_replaced_atom_Å": {"N": [1.44, 1.44, 1.44]}, "by_charge": {"+1": {"nearest_atoms_Å": {"N": [2.41, 2.42, 2.42, 2.49], "B": [2.72, 2.77, 2.8, 2.97, 3.01]}, "guest_off_its_site_Å": 1.4, "largest_move_of_a_host_atom_Å": 0.61, "the_cell's_moment_μB": 2, "moment_on_the_guest_μB": 0.03, "highest_filled_orbital": {"eV": 0.01, "percent_on_the_guest": 1}, "lowest_empty_orbital": {"eV": 2.13, "percent_on_the_guest": 2}}, "0": {"nearest_atoms_Å": {"N": [2.29, 2.29, 2.42, 2.55], "B": [2.8, 2.84]}, "guest_off_its_site_Å": 1.23, "largest_move_of_a_host_atom_Å": 0.52, "the_cell's_moment_μB": 1, "moment_on_the_guest_μB": 0.02, "highest_filled_orbital": {"eV": 1.13, "percent_on_the_guest": 3}, "lowest_empty_orbital": {"eV": 2.55, "percent_on_the_guest": 3}}, "-1": {"nearest_atoms_Å": {"N": [2.25, 2.26, 2.48, 2.61], "B": [2.67, 2.72, 2.77, 2.81]}, "guest_off_its_site_Å": 1.19, "largest_move_of_a_host_atom_Å": 1.16, "the_cell's_moment_μB": 0, "highest_filled_orbital": {"eV": 1.23, "percent_on_the_guest": 3}, "lowest_empty_orbital": {"eV": 5.52, "percent_on_the_guest": 6}}}}, "DD-RSH-CAM": {"moments_and_shares": "Hirshfeld's and Voronoi's, in our DFT code", "nearest_atoms_of_the_replaced_atom_Å": {"N": [1.44, 1.44, 1.44]}, "by_charge": {"+1": {"nearest_atoms_Å": {"N": [2.39, 2.39, 2.41, 2.47], "B": [2.72, 2.76, 2.8, 2.97]}, "guest_off_its_site_Å": 1.39, "largest_move_of_a_host_atom_Å": 0.58, "the_cell's_moment_μB": 2, "moment_on_the_guest_μB": 0.02, "highest_filled_orbital": {"eV": 0.23, "percent_on_the_guest": 2}, "lowest_empty_orbital": {"eV": 3.54, "percent_on_the_guest": 3}}, "0": {"nearest_atoms_Å": {"N": [2.27, 2.29, 2.41, 2.53], "B": [2.8]}, "guest_off_its_site_Å": 1.22, "largest_move_of_a_host_atom_Å": 0.54, "the_cell's_moment_μB": 1, "moment_on_the_guest_μB": 0.02, "highest_filled_orbital": {"eV": 0.93, "percent_on_the_guest": 2}, "lowest_empty_orbital": {"eV": 4.18, "percent_on_the_guest": 4}}, "-1": {"nearest_atoms_Å": {"N": [2.25, 2.26, 2.47, 2.61], "B": [2.69, 2.72, 2.77]}, "guest_off_its_site_Å": 1.15, "largest_move_of_a_host_atom_Å": 1.15, "the_cell's_moment_μB": 0, "highest_filled_orbital": {"eV": 1.09, "percent_on_the_guest": 3}, "lowest_empty_orbital": {"eV": 6.75, "percent_on_the_guest": 6}}}}}, "structure": {"host": {"relaxed_in": "r²SCAN+rVV10", "relaxed_by": "our DFT code", "cell": {"a": 2.501, "c": 6.529}, "sites": [["B", "2c", "1/3", "2/3", 0.25], ["N", "2d", "1/3", "2/3", 0.75]], "starting_structure": "a measured one from the Crystallography Open Database"}, "defect_in_r²SCAN+rVV10": {"supercell_vectors_Å": [[3.751, -6.497, 6.529], [-7.502, 0.0, 6.529], [-5.001, -8.662, 0.0]], "the_16_nearest_atoms_from_the_guest_by_charge_Å": {"+1": [["N", -1.48, -0.79, -1.73], ["N", -0.15, 1.56, -1.84], ["N", 1.26, -0.83, -1.9], ["N", -0.14, -0.02, 2.52], ["B", 1.13, -0.76, 2.39], ["B", -0.14, 1.45, 2.39], ["B", -1.41, -0.75, 2.35], ["B", 2.41, -0.02, -1.73], ["B", 1.13, 2.17, -1.74], ["B", 1.13, -2.23, -1.73], ["B", -1.41, 2.17, -1.68], ["B", -1.39, -2.2, -1.69], ["B", -2.67, -0.01, -1.66], ["N", 2.36, -0.02, 2.15], ["N", 2.37, 1.42, -1.64], ["N", 1.11, -2.18, 2.12]], "0": [["N", 1.33, -0.75, 1.75], ["N", -1.45, -0.72, 1.69], ["N", -0.09, 1.63, 1.74], ["N", -0.06, 0.04, -2.58], ["B", 1.21, -0.7, -2.46], ["B", -0.06, 1.5, -2.44], ["B", -1.33, -0.69, -2.45], ["B", 1.25, -2.13, 1.56], ["B", -1.32, -2.12, 1.55], ["B", 2.49, -0.02, 1.57], ["B", 1.19, 2.2, 1.59], ["B", -2.61, 0.03, 1.51], ["B", -1.34, 2.23, 1.55], ["N", -0.05, -2.83, 1.44], ["N", 2.45, 1.46, 1.48], ["N", 2.43, 0.03, -2.23]], "-1": [["N", -0.37, 1.99, -1.03], ["N", -1.73, -0.31, -1.46], ["N", 1.12, -0.4, -2.22], ["N", -0.38, 0.5, 2.58], ["B", 0.95, -1.76, -1.77], ["B", 0.89, -0.23, 2.59], ["B", 2.19, 0.42, -1.68], ["B", -1.68, -1.69, -1.5], ["N", -0.36, -2.42, -1.52], ["B", -1.64, -0.22, 2.45], ["B", 0.83, 2.63, -1.26], ["N", 0.87, -1.67, 2.41], ["B", -0.38, 1.96, 2.43], ["N", 2.11, 1.87, -1.4], ["B", -2.88, 0.43, -1.24], ["N", 2.13, 0.49, 2.4]]}}}, "notes": {"on all the methods": ["Charges from +1 to −3 were calculated, in a supercell of 96 atoms whose images lie 9.9 Å apart. There, at one mean-value k-point, away from Γ, VASP relaxed 55 defect structures with PBEsol, and then, with r²SCAN+rVV10, the best at each charge that the defect held. A relaxation stops, often at its first step in the second functional, once it is predicted to gain under 4 meV more in the first or 8 meV in the second (16 after its first step), and that gain is counted. One that runs out of steps may have up to 50 meV left. The size correction (after Kumagai and Oba) uses a static permittivity of 3.2 to 6.3 by axis. Of the structures in PBEsol, 32 began from random distortions, at charges of +1, 0, −1 and −2, and one of these came to no usable end. Where PBEsol left other forms near the best there, the lowest few were relaxed in r²SCAN+rVV10 too. That stage, with its finds carried to nearby charges, lowered the first supercell's own state by 0.12 eV at −1 and 0.06 eV at −2. Since the first supercell's size can decide between close structures, one more of them, at a charge of +1, was relaxed in r²SCAN+rVV10 in a larger one too. No clearly lower state came of that. Its best at −3 was so far from stable in PBEsol that it was taken no further.", "Each layer's mean position in its plane was held, since in a supercell one defect can make whole layers slide, as it couldn't in a large crystal.", "Only the nearest neighbours are listed, so longer bonds may be left out.", "Every value leaves out spin–orbit coupling, which in r²SCAN+rVV10 hardly changes the host's gap.", "The host was relaxed with its symmetry kept. On a coarser k-mesh that both codes took, VASP's gap with the supercell's PAW files differs from our DFT code's in HSE06 by −0.008 eV (−0.1%), and in DD-RSH-CAM by −0.008 eV (−0.1%).", "DD-RSH-CAM's share of exact exchange comes from the electronic permittivity in r²SCAN, and wasn't made self-consistent. Fitted to the screening in the random-phase approximation on r²SCAN's bands, its inverse range is 1.42 Å⁻¹.", "The search can still miss a lower structure. In 91 settled defects of a random sample, twelve further random starting structures at each charge that they held lowered the least energy at some Fermi level by over 0.1 eV in 11, in r²SCAN's first supercell. The median of those falls was 0.4 eV (17% of the gap), and the largest 1.9 eV. Counting unstable charges too, 27 of 424 states fell by over 0.1 eV. This record's values include no such further random structures.", "At a charge of −1 and −2, the stage with random starts replaced the search's earlier state, for a gain of under 0.5 eV. That earlier state didn't go on to any larger supercell or hybrid, where it could be the lower. ", "To scale any error here, 0.1 eV is 1.8% of this crystal's gap in HSE06. The tests and other runs of ours that the methods' notes cite mostly used earlier builds of the programs."], "on r²SCAN+rVV10": ["Aligned by the mean electrostatic potential, HSE06's valence-band top lies 0.55 eV below r²SCAN+rVV10's, and its conduction-band bottom 0.21 eV above r²SCAN+rVV10's, whose gap is 4.76 eV with the supercell's settings. Unless it is said below, a deep level stays put while those edges move, so its depth changes by that edge's shift.", "With r²SCAN+rVV10, VASP also relaxed the states that are stable or nearly so in a larger supercell, of 200 atoms whose images lie 12.5 Å apart, and corrected them likewise. That changed their energies by −0.09 eV at +1, +0.05 eV at 0 and +0.09 eV at −1. The results include those changes, while the structures and the relaxation that follows a capture are the first cell's. Any other charge takes the change of the nearest one that was repeated. Counting from the valence-band top, the first cell alone gave (+1/0) at 1.42 eV; (0/−1) at 2.38 eV. A still larger cell might move (+1/0) by up to as much again, either way.", "At a charge of −1, it has 4 N at 2.27 to 2.65 Å and 2 B at 2.67 to 2.75 Å, where B had 3 N at 1.44 Å and 1 B at 2.50 Å, and lies 1.2 Å off the site, and one N atom has moved 1.2 Å off its site. At a charge of 0, with one unpaired electron and 72% of the atoms' spin on two N, it has 4 N at 2.32 to 2.59 Å and 1 B at 2.83 Å, where B had 3 N at 1.44 Å, and lies 1.2 Å off the site. At a charge of +1, with two unpaired electrons and 80% of the atoms' spin on three N, it has 4 N at 2.42 to 2.52 Å and 3 B at 2.75 to 2.84 Å, where B had 3 N at 1.44 Å, and lies 1.4 Å off the site.", "At a charge of 0 the defect can capture an electron from the conduction-band bottom, which frees 3.09 eV. The atoms then move, by 7.0 amu^½ Å in mass-weighted distance, and give 0.62 eV to phonons, so the emission peaks at 2.46 eV. Of that relaxation, 0.18 eV is the correction for the cell's size, mostly for the ions' polarisation beyond it. The motion and its forces are only those within the cell. By the forces that set off that motion, the phonons' mean energy is 106 meV. That makes the band 0.61 eV wide at half its height in the cold, and 0.62 eV at 300 K. The two states' parabolas cross 2.4 eV up, which is the classical barrier to capture without light. Any error in HSE06's gap passes into these energies. Stiff modes rule the phonons' mean energy, and far softer ones the atoms' motion, so that Huang–Rhys factor can't be trusted. In our tests of an earlier version of this method in GaN, emission peaks were 0.15 to 0.9 eV too low, or 4 to 26% of its gap.", "N₂ is taken as no richer than at 1000 K and 1 bar, and all else is at 0 K.", "The supercell's shape and volume were held, and the strain around this Sr reaches its images, so the formation energies may be too high or too low.", "HSE06 often makes so wide a gap too narrow, by a few tenths of an eV or, in the widest, by over 2 eV, so levels may lie further from one edge or both than is given, and one just inside the true gap may be missed. The edges' error also passes into the formation energies of charged states, and of those with a shallow or localised carrier.", "The chemical potentials rest on energies at 0 K in r²SCAN+rVV10, by our DFT code, of the elements, the host and any competing phases, each relaxed within its symmetry and searched for lower magnetic states in small cells. Those phases were picked from lists of known and predicted crystals by earlier calculations and learned potentials' estimates, so one may have been missed. Unmeasured cells that seem to be only the host with a little of the guest weren't counted.", "The potentials depend on a compound of which our lists have no measured structure. If it isn't really so stable, the defect would usually cost less."], "on HSE06": ["Our DFT code then relaxed the perfect cell and four of the defect's structures in HSE06, on the same lattice but without dispersion forces. The perfect cell's atoms hardly moved. The valence-band top is the perfect cell's highest level, moved by HSE06's step from its k-point to the true top, and the gap of 5.5 eV is HSE06's by our DFT code.", "At each structure's end our DFT code searched for a lower electronic state, with the net spin free. The atoms were held in that search, so it can miss a state that is lower only once they have moved. For the states that count it found none more than 0.03 eV lower.", "With r²SCAN+rVV10, VASP also relaxed the states that are stable or nearly so in a larger supercell, of 200 atoms whose images lie 12.5 Å apart, and corrected them likewise. That changed their energies by −0.09 eV at +1, +0.05 eV at 0 and +0.09 eV at −1. HSE06 wasn't run in that cell, and its energies at those charges are given the same changes. A still larger cell might move a level by up to as much again, either way. Any other charge takes the change of the nearest one that was repeated.", "As the Fermi level rises through the gap, the defect's charge goes from +1 to 0, then −1. (+1/0) lies 1.40 eV above the valence-band top and 4.12 eV below the conduction-band bottom. (0/−1) lies 2.18 eV above the valence-band top and 3.34 eV below the conduction-band bottom.", "Counting from the valence-band top, the study from r²SCAN+rVV10's energies, in the same gap, has (+1/0) at 1.55 eV; (0/−1) at 2.43 eV.", "At a charge of −1, it has 4 N at 2.25 to 2.61 Å and 2 B at 2.67 to 2.72 Å, where B had 3 N at 1.44 Å and 1 B at 2.50 Å, and lies 1.2 Å off the site, and one N atom has moved 1.2 Å off its site. At a charge of 0, with one unpaired electron and 60% of the atoms' spin on one N, it has 4 N at 2.29 to 2.55 Å, where B had 3 N at 1.44 Å, and lies 1.2 Å off the site. At a charge of +1, with two unpaired electrons and 76% of the atoms' spin on three N, it has 4 N at 2.41 to 2.49 Å and 3 B at 2.72 to 2.80 Å, where B had 3 N at 1.44 Å, and lies 1.4 Å off the site.", "The defect's own relaxation in HSE06 gained 0.03 eV at +1, 0.06 eV at 0, 0.04 eV at −1 and 0.06 eV at −2.", "At a charge of 0 the defect can capture an electron from the conduction-band bottom, which frees 3.34 eV. The atoms then move, by 6.4 amu^½ Å in mass-weighted distance, and give 0.81 eV to phonons, so the emission peaks at 2.53 eV. Of that relaxation, 0.18 eV is the correction for the cell's size, mostly for the ions' polarisation beyond it. The motion and its forces are only those within the cell. By the forces that set off that motion, the phonons' mean energy is 111 meV. That makes the band 0.71 eV wide at half its height in the cold, and 0.72 eV at 300 K. The two states' parabolas cross 2.0 eV up, which is the classical barrier to capture without light. Any error in HSE06's gap passes into these energies. Stiff modes rule the phonons' mean energy, and far softer ones the atoms' motion, so that Huang–Rhys factor can't be trusted. This hybrid's light, as it's calculated here, wasn't checked against measurement.", "HSE06 often makes so wide a gap too narrow, by a few tenths of an eV or, in the widest, by over 2 eV, so levels may lie further from one edge or both than is given, and one just inside the true gap may be missed.", "The search can miss holes that are trapped on separate anions, and the hybrid was given a further start for them only where its notes say so, on one choice of atoms. So a state with several holes may lie lower than any here, by some tenths of an eV or more, which would move or add levels on the valence band's side."], "on DD-RSH-CAM": ["Our DFT code then relaxed the perfect cell and four of the defect's structures in DD-RSH-CAM, on the same lattice but without dispersion forces. The perfect cell's atoms hardly moved. The valence-band top is the perfect cell's highest level, moved by DD-RSH-CAM's step from its k-point to the true top, and the gap of 6.7 eV is DD-RSH-CAM's by our DFT code. DD-RSH-CAM's share of exact exchange falls from 100% at short range to 26% at long range, which is the inverse of the crystal's electronic permittivity, and is half way between at 0.3 Å.", "At each structure's end our DFT code searched for a lower electronic state, with the net spin free. The atoms were held in that search, so it can miss a state that is lower only once they have moved. For the states that count it found none more than 0.03 eV lower.", "With r²SCAN+rVV10, VASP also relaxed the states that are stable or nearly so in a larger supercell, of 200 atoms whose images lie 12.5 Å apart, and corrected them likewise. That changed their energies by −0.09 eV at +1, +0.05 eV at 0 and +0.09 eV at −1. DD-RSH-CAM wasn't run in that cell, and its energies at those charges are given the same changes. A still larger cell might move a level by up to as much again, either way. Any other charge takes the change of the nearest one that was repeated.", "As the Fermi level rises through the gap, the defect's charge goes from +1 to 0, then −1. (+1/0) lies 2.00 eV above the valence-band top and 4.73 eV below the conduction-band bottom. (0/−1) lies 2.96 eV above the valence-band top and 3.77 eV below the conduction-band bottom.", "Counting from the valence-band top, the study from r²SCAN+rVV10's energies, in HSE06's gap of 5.5 eV, has (+1/0) at 1.55 eV; (0/−1) at 2.43 eV. That puts (+1/0) 3.96 eV and (0/−1) 3.09 eV below HSE06's conduction-band bottom.", "At a charge of −1, it has 4 N at 2.25 to 2.61 Å and 2 B at 2.69 to 2.72 Å, where B had 3 N at 1.44 Å and 1 B at 2.50 Å, and lies 1.2 Å off the site, and one N atom has moved 1.1 Å off its site. At a charge of 0, with one unpaired electron and 70% of the atoms' spin on one N, it has 4 N at 2.27 to 2.53 Å, where B had 3 N at 1.44 Å, and lies 1.2 Å off the site. At a charge of +1, with two unpaired electrons and 79% of the atoms' spin on three N, it has 4 N at 2.39 to 2.47 Å and 3 B at 2.72 to 2.80 Å, where B had 3 N at 1.44 Å, and lies 1.4 Å off the site.", "The defect's own relaxation in DD-RSH-CAM gained 0.07 eV at +1, 0.21 eV at 0, 0.11 eV at −1 and 0.13 eV at −2.", "At a charge of 0 the defect can capture an electron from the conduction-band bottom, which frees 3.77 eV. The atoms then move, by 6.4 amu^½ Å in mass-weighted distance, and give 0.85 eV to phonons, so the emission peaks at 2.92 eV. Of that relaxation, 0.18 eV is the correction for the cell's size, mostly for the ions' polarisation beyond it. The motion and its forces are only those within the cell. By the forces that set off that motion, the phonons' mean energy is 127 meV. That makes the band 0.77 eV wide at half its height in the cold, and 0.78 eV at 300 K. The two states' parabolas cross 2.5 eV up, which is the classical barrier to capture without light. Any error in DD-RSH-CAM's gap passes into these energies. Stiff modes rule the phonons' mean energy, and far softer ones the atoms' motion, so that Huang–Rhys factor can't be trusted. This hybrid's light, as it's calculated here, wasn't checked against measurement.", "The search can miss holes that are trapped on separate anions, and the hybrid was given a further start for them only where its notes say so, on one choice of atoms. So a state with several holes may lie lower than any here, by some tenths of an eV or more, which would move or add levels on the valence band's side."]}, "run_times": ["HSE06 single point, with a search for lower states, in our DFT code, 2 runs (96 atoms): 71 to 127 s each on 8 vCPUs (AMD EPYC).", "HSE06 relaxation, with a search for lower states, in our DFT code, 6 runs (96 atoms): 59 to 844 s each on 8 vCPUs (AMD EPYC, Intel Xeon).", "HSE06 band edges of the host in our DFT code (4 atoms): 4 s on 16 vCPUs (AMD EPYC).", "DD-RSH-CAM single point, with a search for lower states, in our DFT code, 2 runs (96 atoms): 95 to 214 s each on 8 vCPUs (AMD EPYC).", "DD-RSH-CAM relaxation, with a search for lower states, in our DFT code, 6 runs (96 atoms): 92 to 1,429 s each on 8 vCPUs (AMD EPYC).", "DD-RSH-CAM band edges of the host in our DFT code (4 atoms): 5 s on 16 vCPUs (AMD EPYC).", "HSE06 single point of a reference in our DFT code, 2 runs (1 to 12 atoms): 19 to 29 s each on 8 vCPUs (AMD EPYC).", "r²SCAN+rVV10 single point, with a search for lower states, in our DFT code, 4 runs (96 atoms): 48 to 98 s each on 8 vCPUs (AMD EPYC).", "r²SCAN+rVV10 single point of a reference in our DFT code, 2 runs (1 to 12 atoms): 4 to 7 s each on 8 vCPUs (AMD EPYC).", "G₀W₀ of the host in our DFT code (4 atoms): 4 s on 32 vCPUs (AMD EPYC).", "G₀W₀ of a doped supercell in our DFT code (96 atoms): 93 s on 16 vCPUs (Intel Xeon)."]}